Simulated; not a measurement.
{"formula": "Y2RhCu3Ge4", "space_group": "P-4m2", "property": "Bader charges", "method": {"name": "r²SCAN, with Bader's analysis of the density", "program": "our DFT code", "known_error": "In our tests on over 100 crystals, our DFT code's and VASP's mean charges of an element differed by 0.01 e in the median, and by about 0.3 e at most, in perchlorates, where our DFT code's match a calculation with all the electrons."}, "notes": ["Sites are numbered by element in the order of the structure's list, and are given only where an element's atoms differ by 0.05 e or more.", "A Bader charge is not an oxidation state: in a salt it's usually smaller, and in an alloy it also counts how the atoms share the space.", "Our own script averages the atoms' charges, and gives any maximum of the density on a bond between two like atoms of a non-metal or metalloid to those atoms.", "Electrons between the atoms, as in an electride, count as an atom's unless the density has a maximum there."], "structure": {"cell": {"a": 4.114, "c": 10.024}, "sites": [["Y", "2g", 0, 0.5, 0.2508], ["Rh", "1a", 0, 0, 0], ["Cu", "1b", 0.5, 0.5, 0], ["Cu", "2g", 0, 0.5, 0.6319], ["Ge", "1c", 0.5, 0.5, 0.5], ["Ge", "1d", 0, 0, 0.5], ["Ge", "2g", 0, 0.5, 0.8666]], "relaxed_in": "r²SCAN", "starting_structure": "a calculated one from the Alexandria database"}, "values": {"mean_charges_e": {"Y": 1.74, "Rh": -0.84, "Cu": -0.33, "Ge": -0.41}, "charges_of_unlike_sites_e": {"Cu1": -0.12, "Cu2": -0.44}, "mean_basin_volumes_Å3": {"Y": 15.7, "Rh": 19.7, "Cu": 14.7, "Ge": 18.6}}, "ground_state": {"method": "r²SCAN", "program": "our DFT code", "energy_above_hull_meV_per_atom": 73, "magnetic_order": "none"}, "run_times": {"this_property": ["Our DFT code, r²SCAN single point with Bader charges (10 atoms, 576 k-points): 54 s on 4 vCPUs (AMD EPYC)."]}}